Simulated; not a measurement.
{"formula": "Fe2O3", "space_group": "Cmcm", "property": "surface energy and band edges", "of": {"face": "(0 0 1)", "terminations": ["FeO, with O at 1.25 Å beneath it as cut", "O, with Fe at 0.55 Å beneath it as cut"]}, "method": {"name": "r²SCAN+U (U = 2.5 eV on Fe) on a slab, with HSE06 for the band edges that are marked so", "program": "dft"}, "notes": ["The slab's two sides differ, so its energy and stress are their means, and any pair of numbers is in the order of the terminations.", "With a U, the d or f electrons at a face may have several states, and no other was sought.", "The slab is bare and stoichiometric. A learned potential (PET-OMat) chose its cut and starting positions, from which r²SCAN+U relaxed it, with its middle held.", "The remaining notes are on the crystal's structure and ground state.", "In our tests on oxides, the gap in r²SCAN with a U missed measured ones by 0.5 eV on average, and was about as often too wide as too narrow.", "r²SCAN+U can choose the wrong magnetic order, or give one to a crystal that really has none."], "caution": "Some of these results are doubtful; see the notes after them.", "structure": {"cell": {"a": 2.816, "b": 9.438, "c": 7.19}, "sites": [["Fe", "4a", 0, 0, 0], ["Fe", "4c", 0, 0.2461, 0.25], ["O", "4c", 0, 0.8963, 0.25], ["O", "8f", 0, 0.3616, 0.5761]], "relaxed_in": "r²SCAN+U (U = 2.5 eV on Fe)", "starting_structure": "a calculated one from the Materials Project", "slab": {"atoms": 30, "thickness_A": 21.6, "surface_cell": {"a": 2.82, "b": 4.92, "gamma": 73.4}}}, "values": {"mean_surface_energy_J_per_m2": null, "ionisation_energy_eV": null, "electron_affinity_eV": null}, "ground_state": {"method": "r²SCAN+U", "program": "dft", "energy_above_hull_meV_per_atom": 176, "magnetic_order": "ferrimagnetic"}, "notes_on_the_results": {"notes": ["The slab, or the cell that it's set against, may not have kept the crystal's state of spins and orbitals, since the slab has under a quarter of that cell's gap. So its figures are unreliable, and none is given as a value.", "The cut breaks 22.6 Fe–O (2.05 to 2.14 Å) bonds per nm², besides 7.5 Fe–O (2.59 Å) contacts, for the two new faces together.", "The remaining notes are on the crystal's structure and ground state.", "The crystal lies 176 meV per atom above another structure of this formula, a measured one (COD 2101167) in space group R-3c.", "Its opposed Fe moments are equal, as in an antiferromagnet, and it counts as ferrimagnetic only because no symmetry relates their sites."], "on_the_method": {"known_error": "None applies, since it gives no value."}}, "run_times": {"this_property": ["The learned potential PET-OMat, first guess at the structure, which DFT may not use (10 atoms): 15 s on 4 vCPUs (AMD EPYC).", "The learned potential PET-OMat, screening and relaxations of candidate slabs, 3 runs (at most 96 atoms): from 64 s (1 face) to 4.9 min (13 faces) on 16 vCPUs, summing to 7.3 min.", "r²SCAN+U relaxation in a fixed cell (40 atoms, 12 k-points, spin-polarised, cell with vacuum, 6 steps): 2.6 min on 4 vCPUs (Intel Xeon 6975P-C).", "r²SCAN+U single point, 3 runs (spin-polarised): from 10 s (10 atoms, 144 k-points) to 52 s (40 atoms, 16 k-points, cell with vacuum) on 4 vCPUs, summing to 86 s.", "r²SCAN+U single point (10 atoms, 2,480 k-points, spin-polarised): 91 s on 16 vCPUs (AMD EPYC).", "r²SCAN+U relaxation in a fixed cell, 9 runs (spin-polarised, cell with vacuum): from 26 s (40 atoms, 12 k-points, 6 steps) to 26 min (80 atoms, 39 k-points, 10 steps) on 16 vCPUs, summing to 55 min.", "r²SCAN+U single point, 15 runs (spin-polarised): from 19 s (40 atoms, 12 k-points, cell with vacuum) to 25 min (50 atoms, 80 k-points, cell with vacuum) on 16 vCPUs, summing to 1.7 h.", "r²SCAN+U single point, 2 runs (10 atoms, spin-polarised): 17 s (256 k-points) and 23 s (192 k-points) on 4 vCPUs (Intel Xeon).", "r²SCAN+U single point with band energies, 2 runs (60 atoms, bands at 27 k-points, spin-polarised, cell with vacuum): 2.0 min (16 k-points) and 5.3 min (30 k-points) on 16 vCPUs (Intel Xeon).", "r²SCAN+U single point with band energies (10 atoms, 96 k-points, bands at 1 k-point, spin-polarised): 11 s on 4 vCPUs (Intel Xeon).", "HSE06 single point with band energies (10 atoms, 96 k-points, bands at 4 k-points, spin-polarised): 20 s on 16 vCPUs (AMD EPYC).", "HSE06 single point, 3 runs (spin-polarised, cell with vacuum): from 2.4 min (20 atoms, 64 k-points) to 4.1 min (40 atoms, 10 k-points) on 16 vCPUs (Intel Xeon), summing to 10 min.", "Together these used 49 vCPU-hours.", "These runs were for 4 cuts of its faces together."]}}